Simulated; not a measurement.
{"property": "formation energy and charge levels of a defect in a 2D semiconductor or insulator", "host": "monolayer HfSe₂ (1T)", "formula": "HfSe2", "defect": "B on a site of Se", "symbol": "B_Se", "series": ["Atoms on a site of Se, in monolayer HfSe₂, with what is put in changing", "Monolayers with B on the site of an anion, with the host changing"], "method": "Plane-wave PAW DFT in our DFT code, on a free-standing monolayer that repeats only in its plane, with no symmetry and no vibrations. r²SCAN+rVV10 made 82 rough relaxations in a cell of 36 sites at one k-point, from different sites, remade bonds, random moves and net spins, and from the lowest neutral shapes among 120 relaxations in a learned potential. The search had no starts from the learned potential PET-MAD. In 3,051 other cases its starts gave a neutral form over 0.1 eV (4% of a typical gap) below the other first starts' in 1.0%, and such a form of another defect in 2.4%. That test covered only neutral states. r²SCAN+rVV10 relaxed the lowest few at each charge in the main cell of 108 sites at Γ, and HSE06, which has no dispersion here, relaxed the lowest few of those, and each charge's shape at the next. r²SCAN+rVV10 also tried HSE06's lowest. rev-vdW-DF2 relaxed only r²SCAN+rVV10's lowest, or failing that HSE06's. Each of these three functionals has its own lattice, which is held. Forces were brought under 0.025 eV/Å. The charges from −2 to +2 were tried. The screened hybrid is a single point on HSE06's structure. It is r²SCAN with a share of exact exchange that follows the sheet's calculated screening, from 8% at short range to 100% at long range. Spin–orbit coupling is only in the values that name it, which are single points with any moment along the normal. Each listed charge's lowest state in the main cell was tested by our DFT code's search for lower electronic states. A charged cell is corrected to a lone defect by our own form of the dielectric-slab correction (after Komsa and others, Phys. Rev. X 4, 031044), with r²SCAN+rVV10's static polarisabilities and the far atoms' potentials.", "lab_check_and_known_error": "This kind missed its lab check for levels, sites and ionisation energies, and passed it for the type of doping. The levels were measured by tunnelling in Mo and W dichalcogenides on substrates, while these sheets are free, and are themselves uncertain by 0.1 to 0.35 eV. With spin–orbit shifts added, HSE06's one-electron levels missed 21 measured depths by 0.30 eV on average (14% of the gap, against a mark of 10%), mostly by being shallower, and ordered 87% of clearly different pairs rightly. Its charge transition levels missed 12 by 0.29 eV (15%), the screened hybrid's by 0.27 (14%), and both ordered only 55% rightly. HSE06 had the measured type of doping in 24 of 26 cases, and the site, shape or spin in 10 of 14, some of them measured on thicker crystals, and two hosts' ionisation energies missed by 3% on average. Before doubtful measurements were set aside those were 25 of 29, 10 of 15 and, for three hosts, 6%. No formation energy was checked against a measurement. In r²SCAN+rVV10, and mostly in Mo and W dichalcogenides, a cell about twice as large moved formation energies and levels by 0.02 eV on average (under 1% of the mean energy or gap), though a shallow carrier's can move by 0.2. In that functional VASP repeated 49 formation energies to 0.02 eV on average (0.7% of their mean size), and 99 levels to under 0.01 eV (0.3% of the gap). In 59 cases from across this kind, a search with three times the starts found an HSE06 state that was over 0.1 eV lower (4% of a typical gap) at 10 of 195 charges, by up to 0.85 eV, though at none in a Mo or W dichalcogenide.", "definitions": "A defect counts as named while its guests stay near their sites and no other atom leaves its own by most of a bond. Other defects of the same atoms, such as swaps, weren't searched in full. Charge transition levels are thermodynamic, between the lowest shapes and spins found at each charge, and include the weakly screened energy of charging a sheet in vacuum. Of the band gaps, only the screened hybrid's and G₀W₀'s have that energy too, so a level just beyond another method's edge (a negative depth) can be inside a free sheet's gap. The screened hybrid's depths can be a few tenths of an eV too large, as its gap is mostly wider than G₀W₀'s and lacks spin–orbit coupling. A substrate or a dielectric would narrow the gap, and make donors and acceptors shallower. A carrier spreads over the cell if its mean weight on the outer half of the atoms is over 60% of that on all. A charge that is only such a carrier isn't counted, and a method that doesn't hold a charge has no value for its levels. A defect that is positive at mid-gap acts as a donor, and one that is negative as an acceptor, while a neutral one may still be a deep trap. There two charges are given where a level lies within 0.1 eV, and a neutral defect's spread carrier counts as given up. The screening length is 2π times the in-plane polarisability. One-electron levels are Kohn–Sham eigenvalues above that method's valence band, aligned by the far atoms with no charge correction. They're among the ten bands on either side of the last filled one, less those that spread over the cell. Without spin or spin–orbit coupling each holds two electrons. HSE06's solid reservoirs have r²SCAN+rVV10's cells, which are scaled to its own minimum unless they hold layers, chains or molecules. In a limit that is rich in one of the host's elements, the monolayer sets the other's, and no further compound is considered. A method in which the monolayer is unstable against its elements has no such limits. Heights count from the bent sheet, and nearest atoms are in Å from the defect's middle, with z along the normal. Moments are Hirshfeld's. A small v is a vacancy.", "notes": ["The charge +3 wasn't tried, and may be stable too.", "In HSE06 the charge +2 is stable over less than 0.15 eV, which is within the method's error.", "In HSE06 the charge -1 is stable over less than 0.15 eV, which is within the method's error."], "host_values": {"lattice_constants_Å": {"HSE06": [3.771], "r²SCAN+rVV10": [3.755], "rev-vdW-DF2": [3.75]}, "bonds_in_HSE06_Å": {"Hf–Se": [2.68]}, "band_gap_eV": {"HSE06": 1.36, "screened hybrid": 2.06, "r²SCAN+rVV10": 0.95, "rev-vdW-DF2": 0.57, "r²SCAN+rVV10 with spin–orbit coupling": 0.78, "G₀W₀ from r²SCAN, on HSE06's structure": 2.03}, "valence_band_from_the_vacuum_eV": {"HSE06": -6.14, "screened hybrid": -6.49, "r²SCAN+rVV10": -5.9, "rev-vdW-DF2": -5.69, "r²SCAN+rVV10 with spin–orbit coupling": -5.71}, "static_screening_length_in_r²SCAN+rVV10_Å": 133.8, "formation_energy_eV_per_formula_unit": {"HSE06": -4.65, "r²SCAN+rVV10": -4.4, "rev-vdW-DF2": -3.82}}, "formation_energy_when_neutral_eV": {"caution": "Some of these results are doubtful; see the notes after them.", "from α-B and solid Se (P3_121)": {"HSE06": 5.22, "r²SCAN+rVV10": 5.16, "rev-vdW-DF2": 4.53}, "on the two limits": "They are lower bounds, since a guest's own compounds with the host's elements may form first, which can raise them by several eV.", "Hf-rich, with B from α-B": {"HSE06": 2.9, "r²SCAN+rVV10": 2.96, "rev-vdW-DF2": 2.62}, "Se-rich, with B from α-B": {"HSE06": 5.22, "r²SCAN+rVV10": 5.16, "rev-vdW-DF2": 4.53}, "notes_on_the_results": {"caution": ["A carrier spreads over the cell, so this value depends on the cell's size. In r²SCAN+rVV10 it moves by +0.24 eV from Γ to the zone's boundary."]}}, "charge_with_the_Fermi_level_at_mid_gap": {"HSE06": "+1", "screened hybrid": "+1", "r²SCAN+rVV10": "+1", "rev-vdW-DF2": "+1"}, "charges_stable_within_the_gap": {"HSE06": [2, 1, 0, -1], "screened hybrid": [2, 1, 0, -1, -2]}, "charge_transition_levels": [{"transition": "(+2/+1)", "from_the_vacuum_eV": {"HSE06": -6.01, "screened hybrid": -6.02, "r²SCAN+rVV10": -5.99, "rev-vdW-DF2": -6.01, "r²SCAN+rVV10 with spin–orbit coupling": -5.98}, "above_the_valence_band_eV": {"HSE06": 0.13, "screened hybrid": 0.48, "r²SCAN+rVV10": -0.09, "rev-vdW-DF2": -0.32, "r²SCAN+rVV10 with spin–orbit coupling": -0.26}, "below_the_conduction_band_eV": {"HSE06": 1.24, "screened hybrid": 1.58, "r²SCAN+rVV10": 1.04, "rev-vdW-DF2": 0.89, "r²SCAN+rVV10 with spin–orbit coupling": 1.05}}, {"transition": "(+1/0)", "caution": "Some of these results are doubtful; see the notes after them.", "from_the_vacuum_eV": {"HSE06": -5.03, "screened hybrid": -5.04, "r²SCAN+rVV10": -5.16, "rev-vdW-DF2": -5.32, "r²SCAN+rVV10 with spin–orbit coupling": -5.15}, "above_the_valence_band_eV": {"HSE06": 1.11, "screened hybrid": 1.46, "r²SCAN+rVV10": 0.74, "rev-vdW-DF2": 0.37, "r²SCAN+rVV10 with spin–orbit coupling": 0.57}, "below_the_conduction_band_eV": {"HSE06": 0.25, "screened hybrid": 0.6, "r²SCAN+rVV10": 0.21, "rev-vdW-DF2": 0.2, "r²SCAN+rVV10 with spin–orbit coupling": 0.21}, "notes_on_the_results": {"caution": ["A carrier spreads over the cell, so this is a shallow, band-like level whose depth is mostly set by the cell's size, above all in the screened hybrid. In r²SCAN+rVV10 it moves by +0.10 eV from Γ to the zone's boundary."]}}, {"transition": "(0/-1)", "caution": "Some of these results are doubtful; see the notes after them.", "from_the_vacuum_eV": {"HSE06": -4.83, "screened hybrid": -4.97, "r²SCAN+rVV10": -4.89, "rev-vdW-DF2": -4.89, "r²SCAN+rVV10 with spin–orbit coupling": -4.89}, "above_the_valence_band_eV": {"HSE06": 1.3, "screened hybrid": 1.52, "r²SCAN+rVV10": 1.01, "rev-vdW-DF2": 0.8, "r²SCAN+rVV10 with spin–orbit coupling": 0.82}, "below_the_conduction_band_eV": {"HSE06": 0.06, "screened hybrid": 0.54, "r²SCAN+rVV10": -0.06, "rev-vdW-DF2": -0.24, "r²SCAN+rVV10 with spin–orbit coupling": -0.04}, "notes_on_the_results": {"caution": ["A carrier spreads over the cell at one of the two charges, so this value depends on the cell's size. In r²SCAN+rVV10 it moves by -0.06 eV from Γ to the zone's boundary."]}}, {"transition": "(-1/-2)", "caution": "Some of these results are doubtful; see the notes after them.", "from_the_vacuum_eV": {"HSE06": -4.66, "screened hybrid": -4.82, "r²SCAN+rVV10": -4.75, "rev-vdW-DF2": -4.65, "r²SCAN+rVV10 with spin–orbit coupling": -4.74}, "above_the_valence_band_eV": {"HSE06": 1.48, "screened hybrid": 1.67, "r²SCAN+rVV10": 1.15, "rev-vdW-DF2": 1.05, "r²SCAN+rVV10 with spin–orbit coupling": 0.98}, "below_the_conduction_band_eV": {"HSE06": -0.12, "screened hybrid": 0.38, "r²SCAN+rVV10": -0.2, "rev-vdW-DF2": -0.48, "r²SCAN+rVV10 with spin–orbit coupling": -0.19}, "notes_on_the_results": {"caution": ["The defect overlaps its images, so this value depends on the cell's size. In r²SCAN+rVV10 it moves by -0.13 eV from Γ to the zone's boundary."]}}], "agreement_of_the_methods": "HSE06, r²SCAN+rVV10 and rev-vdW-DF2 agree on the sign of the formation energy from the elements, and span 0.69 eV, or 13% of the largest. HSE06, screened hybrid, r²SCAN+rVV10 and rev-vdW-DF2 agree on its charge at mid-gap. From the vacuum, the 4 functionals' (+2/+1) levels span 0.03 eV, or 2% of HSE06's gap. From the vacuum, the 4 functionals' (+1/0) levels span 0.29 eV, or 21% of HSE06's gap. From the vacuum, the 4 functionals' (0/-1) levels span 0.14 eV, or 10% of HSE06's gap. From the vacuum, the 4 functionals' (-1/-2) levels span 0.17 eV, or 12% of HSE06's gap.", "states": [{"charge": 2, "method": "HSE06", "net_spin_μB": 1, "structure": "One B lies 2.13 Å inwards and 0.39 Å sideways from a site of Se, with 2 Se at 2.07 Å and 3 Hf at 2.36 and 2.50 (×2) Å. The sheet bends by 0.2 Å across the cell.", "largest_moments_μB": ["B 0.28", "Hf 0.25", "Se 0.09", "Se 0.09", "Se 0.05"], "Bader_charges_e": ["B -0.46"], "one_electron_levels_in_the_gap_eV": {"HSE06": ["1.07: down, empty, 39% on Hf, 37% on Se, 24% on B"], "r²SCAN+rVV10 with spin–orbit coupling": ["0.51: empty"]}, "charge_correction_eV": 1.75, "nearest_atoms": ["B 0.00 -0.19 -0.64", "Se -1.66 -0.94 -1.62", "Se 1.67 -0.94 -1.62", "Hf 0.00 -2.42 0.14", "Hf 1.85 1.44 -0.31", "Hf -1.85 1.45 -0.32", "Se 0.00 2.63 -1.88", "Se 3.56 0.28 1.42", "Se -3.56 0.28 1.41", "Se -1.81 3.42 1.39", "Se 1.81 3.42 1.40", "Se 1.92 -3.11 1.67", "Se -1.93 -3.11 1.66"]}, {"charge": 1, "method": "HSE06", "net_spin_μB": 0, "structure": "One B lies 1.93 Å inwards and 0.45 Å sideways from a site of Se, with 2 Se at 2.13 Å and 3 Hf at 2.26 and 2.44 (×2) Å. The sheet bends by 0.2 Å across the cell.", "Bader_charges_e": ["B -0.68"], "one_electron_levels_in_the_gap_eV": {"HSE06": ["0.14: filled, 46% on Se, 27% on Hf, 26% on B"], "r²SCAN+rVV10 with spin–orbit coupling": []}, "charge_correction_eV": 0.44, "nearest_atoms": ["B 0.00 -0.22 -0.39", "Se 1.66 -0.95 -1.51", "Se -1.66 -0.95 -1.51", "Hf 0.00 -2.36 0.34", "Hf -1.78 1.44 -0.32", "Hf 1.78 1.44 -0.32", "Se 0.00 2.70 -1.88", "Se 3.57 0.34 1.43", "Se -3.57 0.34 1.43", "Se -1.80 3.45 1.40", "Se 1.80 3.45 1.40", "Se -1.99 -3.12 1.77", "Se 1.99 -3.12 1.77", "Se 0.00 -4.23 -1.43"]}, {"charge": 0, "method": "HSE06", "net_spin_μB": 1, "structure": "One B lies 1.93 Å inwards and 0.45 Å sideways from a site of Se, with 2 Se at 2.13 Å and 3 Hf at 2.26 and 2.44 (×2) Å. The sheet bends by 0.2 Å across the cell.", "Bader_charges_e": ["B -0.70"], "electrons_spread_over_the_cell": 1, "one_electron_levels_in_the_gap_eV": {"HSE06": ["0.12: up, filled, 47% on Se, 27% on Hf, 26% on B", "0.13: down, filled, 46% on Se, 27% on B, 27% on Hf"], "r²SCAN+rVV10 with spin–orbit coupling": []}, "nearest_atoms": ["B 0.19 0.11 -0.40", "Se 0.00 1.92 -1.51", "Se 1.66 -0.96 -1.51", "Hf 2.05 1.18 0.31", "Hf -0.36 -2.26 -0.31", "Hf -2.14 0.82 -0.32", "Se -2.34 -1.35 -1.88", "Se -2.07 2.93 1.43", "Se 1.50 -3.26 1.43", "Se -2.09 -3.29 1.40", "Se -3.89 -0.16 1.40", "Se 1.71 3.28 1.76", "Se 3.70 -0.16 1.76"], "next_states_found": [{"higher_by_eV": {"HSE06": 0.06}, "net_spin_μB": 1, "structure": "One B lies 1.39 Å inwards and 0.51 Å sideways from a site of Se, with 1 Se at 2.08 Å and 3 Hf at 2.30 (×2) and 2.36 Å."}]}, {"charge": -1, "method": "HSE06", "net_spin_μB": 0, "structure": "One B lies 1.38 Å inwards and 0.51 Å sideways from a site of Se, with 1 Se at 2.12 Å and 3 Hf at 2.25 (×2) and 2.30 Å.", "Bader_charges_e": ["B -1.06"], "one_electron_levels_in_the_gap_eV": {"HSE06": ["0.74: filled, 41% on Hf, 31% on Se, 28% on B"], "r²SCAN+rVV10 with spin–orbit coupling": ["0.43 (×2): filled"]}, "charge_correction_eV": 0.44, "nearest_atoms": ["B 0.00 0.26 0.10", "Se 0.00 1.72 -1.43", "Hf -2.18 0.74 -0.13", "Hf 2.18 0.74 -0.12", "Hf 0.00 -2.02 -0.22", "Se 2.11 -1.38 -1.79", "Se -2.11 -1.38 -1.79", "Se 1.82 -3.35 1.39", "Se -1.82 -3.35 1.39", "Se -1.98 2.89 1.56", "Se 1.98 2.89 1.56", "Hf 0.00 3.95 0.17", "Se -3.88 -0.32 1.52", "Se 3.88 -0.32 1.52"], "next_states_found": [{"higher_by_eV": {"HSE06": 0.19}, "net_spin_μB": 2, "structure": "One B lies 0.54 Å inwards from a site of Se, with 3 Hf at 2.25 and 2.33 (×2) Å."}, {"higher_by_eV": {"HSE06": 0.28}, "net_spin_μB": 0, "structure": "One B lies 0.57 Å inwards from a site of Se, with 3 Hf at 2.27 and 2.31 (×2) Å."}]}, {"charge": -2, "method": "HSE06", "net_spin_μB": 1, "structure": "One B lies 0.54 Å inwards from a site of Se, with 3 Hf at 2.23 Å.", "largest_moments_μB": ["B 0.38", "Hf 0.14", "Hf 0.14", "Hf 0.14"], "Bader_charges_e": ["B -1.37"], "one_electron_levels_in_the_gap_eV": {"HSE06": ["0.09: up, filled, 36% on B, 34% on Hf, 30% on Se", "0.26 (×2): up, filled, 48% on Se, 27% on B, 25% on Hf", "0.38 (×2): down, filled, 38% on Se, 32% on B, 31% on Hf", "1.21: down, empty, 52% on Hf, 29% on Se, 19% on B"], "r²SCAN+rVV10 with spin–orbit coupling": ["0.10: filled", "0.15: filled", "0.20 (×2): filled", "0.62: empty"]}, "charge_correction_eV": 1.78, "nearest_atoms": ["B 0.00 0.00 0.98", "Hf 0.00 -1.99 -0.01", "Hf -1.72 1.00 -0.02", "Hf 1.73 1.00 -0.02", "Se 1.93 -1.11 -1.68", "Se -1.93 -1.11 -1.68", "Se 0.00 2.23 -1.68", "Se -1.87 3.25 1.53", "Se 1.87 3.25 1.53", "Se 3.75 0.00 1.53", "Se -3.75 0.00 1.53", "Se 1.88 -3.25 1.53", "Se -1.88 -3.25 1.53"]}], "lowest_neutral_shapes_of_the_search": [{"method": "r²SCAN+rVV10, roughly, in the small cell", "above_the_lowest_eV": 0.0, "net_spin_μB": 1, "structure": "One B lies 1.37 Å inwards and 0.51 Å sideways from a site of Se, with 1 Se at 2.10 Å and 3 Hf at 2.29 (×2) and 2.37 Å."}, {"method": "r²SCAN+rVV10, roughly, in the small cell", "above_the_lowest_eV": 0.12, "net_spin_μB": 1, "structure": "One B lies 1.98 Å inwards and 0.43 Å sideways from a site of Se, with 2 Se at 2.12 Å and 3 Hf at 2.25 and 2.42 (×2) Å."}, {"method": "r²SCAN+rVV10, roughly, in the small cell", "above_the_lowest_eV": 0.35, "net_spin_μB": 3, "structure": "One B lies 0.48 Å inwards from a site of Se, with 3 Hf at 2.40 (×2) and 2.42 Å."}], "run_times": ["r²SCAN+rVV10 single point in our DFT code (36 atoms): 17 s on 4 vCPUs (AMD EPYC).", "r²SCAN+rVV10 rough relaxations of the search, up to eight in turn, in our DFT code, 17 runs (36 atoms): 79 to 1,417 s each on 4 vCPUs (AMD EPYC 9755).", "relaxations with a learned potential, and not DFT (36 atoms): 6 s on one shared H100.", "r²SCAN+rVV10 single point in our DFT code, 7 runs (108 atoms): 53 to 417 s each on 16 vCPUs (AMD EPYC, AMD EPYC 9755).", "r²SCAN+rVV10 relaxation in our DFT code, 11 runs (108 atoms): 183 to 790 s each on 16 vCPUs (AMD EPYC 9755, Intel Xeon 6975P-C).", "HSE06 single point in our DFT code (108 atoms): 14 s on one H200.", "HSE06 relaxation in our DFT code, 13 runs (108 atoms): 14 to 56 s each on one H100.", "HSE06 search for a lower electronic state in our DFT code, 6 runs (108 atoms): 43 to 103 s each on one H100.", "r²SCAN+rVV10 search for a lower electronic state in our DFT code, 6 runs (108 atoms): 563 to 1,362 s each on 16 vCPUs (AMD EPYC 9755).", "screened hybrid single point in our DFT code (108 atoms): 35 s on one H200.", "screened hybrid single point with a search for a lower electronic state in our DFT code, 5 runs (108 atoms): 68 to 247 s each on one H100.", "rev-vdW-DF2 single point in our DFT code (108 atoms): 38 s on 16 vCPUs (AMD EPYC).", "rev-vdW-DF2 relaxation with a search for a lower electronic state in our DFT code, 5 runs (108 atoms): 153 to 488 s each on 16 vCPUs (AMD EPYC 9755, Intel Xeon 6975P-C).", "r²SCAN+rVV10 spin–orbit single point in our DFT code (108 atoms): 21 s on one H100.", "r²SCAN+rVV10 spin–orbit single point with a search for a lower electronic state in our DFT code, 5 runs (108 atoms): 29 to 89 s each on one H100."]}